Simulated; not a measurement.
{"material": "amorphous Si₀.₈Sc₀.₂O₁.₆₃N₀.₁₈ on monolayer WS₂", "family": "amorphous insulators on monolayer channels", "design": {"channel": "WS2", "host": "Si", "guest": "Sc", "share": 0.2, "nitrogen": 0.1}, "what": "one periodic stack of amorphous Si₀.₈Sc₀.₂O₁.₆₃N₀.₁₈ and monolayer WS₂, with two interfaces", "formula": "Sc9W12H8N9O76S24Si36", "method": "A stack is periodic, with one perfect trigonal prismatic sheet of 12 formula units between the two faces of a film of the insulator. The film was melted and quenched alone by the learned potential PET-MAD, with every mass set to 25 u, and four hydrogens on each face, which extra anions balance (two H₂O in an oxide). Restraints kept it within 21 Å, the anions apart, and each hydrogen on an anion near its face. That potential, with D3's dispersion, laid the sheet on the film and set the stack's height. Then r²SCAN+rVV10 relaxed its atoms for up to about eight steps at Γ, and r²SCAN at one other k-point lined up the sheet and the film's middle by the potentials at their atoms. The insulator's edges are medians over 6 cells of the glass alone, which PET-MAD quenched and r²SCAN relaxed. They are from PBE0 with 1/ε∞ of exact exchange, in one snapshot of PET-MAD's zero-point and 300 K vibrations. The sheet is cut from the 2H crystal, as r²SCAN+rVV10 relaxes that. Its edges are the free sheet's in HSE06, each moved as spin–orbit coupling moves r²SCAN's. The code is our DFT code, but for the crystal, the spin–orbit shifts and the glass's ε∞, which are VASP's.", "check_against_measurements": {"summary": "This method failed its check, against 20 barriers for holes by photoemission on MoS₂ and WS₂ of one or more layers. A change of insulator was 1.31 eV off (root mean square), where 0.5 was allowed and predicting no change gives 1.28. The values were 1.0 eV off, and the worst, one each of TiO₂ and ZnO, 2.5 eV. Three changes of channel on silica were 0.95 eV off, against 0.57. Six conduction edges by internal photoemission were from 0.4 eV too low to 1.4 eV too high. These figures are from before hydrogen was tethered to the anions in the melt. The channel's gap, which the barrier for electrons subtracts, is unchecked, as are the density, the permittivity and the bonds.", "properties": {}}, "caveats": ["The barriers rest on the dipoles of the film's faces, which the potential and the assumed amount of hydrogen set, and the standard errors leave that out. The potential feels no long-range field, and nothing keeps a film unpolarised. So a stack's barriers are for the film's middle, between faces whose own can differ by 2 eV. An insulator that is grown on a sheet may meet it quite differently, and its screening of the sheet's gap isn't included.", "A stack has a gap if r²SCAN gives it over 0.3 eV at its one k-point. The others are averaged in, and the mean is unsound if they are the majority.", "By our own rule, a cell is partly crystallised if its cations' strongest Bragg peak is over half a perfect crystal's. Glassy ones have 0.15 to 0.4 of it, and some lie between.", "The hybrid's gaps of these glasses can miss those of real films by about 2 eV either way. Silica's is 9.9 eV against a measured 8.9 (Afanas'ev and Stesmans, 2000).", "The quick quench leaves defects in some films, such as molecules of water, or silicon with under four anions."], "against_photoemission": "This very pair wasn't compared. In the check's SiO₂ on monolayer WS₂, the barrier for holes is 0.97 eV above one group's measured value. In the check's SiO₂ on multilayer WS₂, the insulator's conduction edge over the channel's valence edge is 0.59 eV above one group's measured value, and the barrier for holes is 0.85 eV above one group's measured value. Nitrogen moves the valence edge, and this design may miss by another amount.", "this_stack": {"electron_barrier_ev": 2.633, "hole_barrier_ev": 2.696, "r2scan_gap_at_one_k_point_ev": 2.008}, "mean_of_all_stacks": {"electron_barrier_ev": 2.322, "hole_barrier_ev": 3.002, "percent_with_a_gap": 93.75}, "partly_crystallised": false, "strongest_bragg_peak_of_the_cations": 0.217, "closest_pair_across_without_hydrogen": {"atoms": "S–O", "angstrom": 2.86}, "hydrogens_on_no_anion": 0, "oxygens_with_two_or_more_hydrogens": 0, "silicons_with_under_four_anions": 0, "quench_ps": 14.1, "structure_from_learned_potential": {"lattice_angstrom": [[10.97, 0.0, 0.0], [-5.485, 9.5, 0.0], [0.0, 0.0, 27.445]], "sites_fractional": [["W", 0.1616, 0.6652, 0.0531], ["S", 0.8281, 0.3318, 0.9966], ["S", 0.8295, 0.3322, 0.1106], ["W", 0.3282, 0.9981, 0.0537], ["S", 0.9951, 0.6654, 0.9967], ["S", 0.9963, 0.665, 0.1107], ["W", 0.1613, 0.1639, 0.0537], ["S", 0.8285, 0.8317, 0.9968], ["S", 0.8275, 0.8318, 0.1103], ["W", 0.3291, 0.4989, 0.0533], ["S", 0.9953, 0.1639, 0.9965], ["S", 0.9949, 0.165, 0.1101], ["W", 0.4945, 0.8312, 0.0531], ["S", 0.1624, 0.4985, 0.9963], ["S", 0.1609, 0.4975, 0.1093], ["W", 0.4961, 0.3318, 0.054], ["S", 0.1607, 0.9968, 0.9974], ["S", 0.162, 0.9987, 0.1108], ["W", 0.6611, 0.6646, 0.0535], ["S", 0.3289, 0.331, 0.9972], ["S", 0.3283, 0.3322, 0.1103], ["W", 0.828, 0.9983, 0.0533], ["S", 0.4951, 0.665, 0.9963], ["S", 0.4946, 0.6655, 0.1101], ["W", 0.6628, 0.1655, 0.054], ["S", 0.3282, 0.8324, 0.9962], ["S", 0.3284, 0.8317, 0.1099], ["W", 0.8288, 0.4985, 0.0538], ["S", 0.4967, 0.165, 0.9978], ["S", 0.4951, 0.1648, 0.1109], ["W", 0.9949, 0.8312, 0.0541], ["S", 0.6616, 0.4977, 0.9969], ["S", 0.6618, 0.4989, 0.1107], ["W", 0.9943, 0.3309, 0.0531], ["S", 0.6616, 0.9986, 0.9966], ["S", 0.6603, 0.9973, 0.11], ["Si", 0.6268, 0.2562, 0.6218], ["Si", 0.2477, 0.9289, 0.5845], ["Si", 0.4912, 0.6085, 0.7718], ["O", 0.7428, 0.8709, 0.8305], ["Si", 0.859, 0.4222, 0.7676], ["O", 0.2787, 0.4319, 0.378], ["Si", 0.2622, 0.3146, 0.8022], ["O", 0.4377, 0.5768, 0.7146], ["O", 0.793, 0.7895, 0.2693], ["N", 0.3635, 0.0859, 0.5605], ["O", 0.4789, 0.7158, 0.3651], ["Sc", 0.78, 0.0001, 0.6639], ["Sc", 0.7224, 0.3101, 0.4832], ["Si", 0.1389, 0.6814, 0.5103], ["O", 0.4757, 0.8593, 0.5585], ["O", 0.2335, 0.6124, 0.685], ["O", 0.7667, 0.9929, 0.3004], ["N", 0.9543, 0.8532, 0.774], ["O", 0.6296, 0.0117, 0.4029], ["O", 0.2025, 0.8288, 0.5381], ["O", 0.336, 0.1289, 0.9119], ["O", 0.4601, 0.7221, 0.6352], ["O", 0.5447, 0.8067, 0.4742], ["Si", 0.4305, 0.736, 0.517], ["Si", 0.3687, 0.5637, 0.3429], ["O", 0.2949, 0.6466, 0.2033], ["Si", 0.4538, 0.266, 0.5538], ["O", 0.5247, 0.0974, 0.234], ["O", 0.1649, 0.6012, 0.8694], ["N", 0.4905, 0.8546, 0.8753], ["O", 0.5869, 0.3556, 0.5883], ["O", 0.427, 0.985, 0.4651], ["O", 0.1395, 0.3496, 0.8451], ["O", 0.6494, 0.1651, 0.5776], ["O", 0.8892, 0.2885, 0.538], ["Si", 0.4699, 0.8663, 0.6178], ["O", 0.2019, 0.7541, 0.2766], ["O", 0.8789, 0.1899, 0.6842], ["Sc", 0.8863, 0.7213, 0.3183], ["O", 0.0231, 0.0493, 0.2574], ["Sc", 0.6965, 0.1086, 0.3368], ["O", 0.0544, 0.56, 0.5499], ["Si", 0.1615, 0.6655, 0.3299], ["Si", 0.6037, 0.8881, 0.829], ["O", 0.3177, 0.4603, 0.628], ["O", 0.5125, 0.3033, 0.283], ["Sc", 0.3936, 0.9433, 0.3922], ["Si", 0.0302, 0.4093, 0.5662], ["Si", 0.7897, 0.8317, 0.778], ["O", 0.7992, 0.0334, 0.5873], ["Si", 0.8469, 0.8321, 0.4225], ["O", 0.1952, 0.5543, 0.7803], ["N", 0.5157, 0.1948, 0.8336], ["O", 0.24, 0.7559, 0.3763], ["O", 0.0189, 0.3988, 0.6242], ["O", 0.9597, 0.74, 0.6858], ["Si", 0.6645, 0.9581, 0.4544], ["O", 0.7716, 0.3468, 0.6504], ["O", 0.0142, 0.918, 0.4195], ["O", 0.2811, 0.0331, 0.3895], ["Si", 0.3195, 0.4526, 0.5686], ["N", 0.8173, 0.4425, 0.4227], ["O", 0.7854, 0.7881, 0.3671], ["O", 0.9382, 0.41, 0.8169], ["Si", 0.5879, 0.138, 0.7903], ["O", 0.9881, 0.5873, 0.3379], ["O", 0.4967, 0.069, 0.3252], ["Si", 0.3434, 0.1058, 0.853], ["O", 0.1039, 0.9024, 0.6085], ["O", 0.2826, 0.0646, 0.2685], ["O", 0.4272, 0.601, 0.5424], ["Si", 0.9097, 0.3429, 0.6696], ["O", 0.5024, 0.2439, 0.4967], ["O", 0.4625, 0.0308, 0.7549], ["Si", 0.1323, 0.5857, 0.7306], ["O", 0.3593, 0.3374, 0.5513], ["O", 0.0342, 0.6737, 0.468], ["O", 0.0609, 0.8977, 0.3199], ["O", 0.4855, 0.7556, 0.792], ["N", 0.7249, 0.5095, 0.3349], ["O", 0.5821, 0.9797, 0.6542], ["O", 0.1808, 0.9962, 0.6991], ["O", 0.4961, 0.1798, 0.6579], ["O", 0.7871, 0.9776, 0.2075], ["Si", 0.7626, 0.1264, 0.554], ["O", 0.1941, 0.1932, 0.3259], ["Si", 0.4495, 0.134, 0.2789], ["O", 0.1616, 0.3943, 0.5487], ["O", 0.2775, 0.9405, 0.8434], ["N", 0.4066, 0.4651, 0.8046], ["Si", 0.8623, 0.5802, 0.4623], ["O", 0.7883, 0.4895, 0.5111], ["Si", 0.3729, 0.0672, 0.4976], ["O", 0.7976, 0.9358, 0.4453], ["Si", 0.0472, 0.8984, 0.6628], ["O", 0.4918, 0.5369, 0.3121], ["O", 0.4805, 0.8002, 0.2659], ["O", 0.3254, 0.8809, 0.6271], ["Sc", 0.6366, 0.7755, 0.3207], ["O", 0.6608, 0.0489, 0.8093], ["O", 0.9598, 0.9799, 0.6647], ["N", 0.9705, 0.4484, 0.7194], ["O", 0.1506, 0.2466, 0.7585], ["Sc", 0.3772, 0.0149, 0.6937], ["O", 0.8545, 0.5682, 0.7678], ["Si", 0.2775, 0.2838, 0.3737], ["Si", 0.8532, 0.9582, 0.2577], ["O", 0.1897, 0.1966, 0.4204], ["Si", 0.8286, 0.4517, 0.3606], ["O", 0.7087, 0.0833, 0.4959], ["O", 0.2207, 0.0411, 0.4816], ["O", 0.2588, 0.1812, 0.8298], ["O", 0.2769, 0.6777, 0.492], ["O", 0.8125, 0.3062, 0.3398], ["Si", 0.1421, 0.0489, 0.2946], ["Si", 0.3606, 0.5859, 0.6674], ["O", 0.7091, 0.2816, 0.7633], ["Si", 0.969, 0.7247, 0.7461], ["N", 0.2484, 0.5757, 0.3068], ["Si", 0.1729, 0.0413, 0.4263], ["O", 0.6614, 0.6746, 0.7655], ["O", 0.1237, 0.7252, 0.7487], ["Sc", 0.0288, 0.0525, 0.7367], ["O", 0.8035, 0.9521, 0.7387], ["Si", 0.3058, 0.6934, 0.2594], ["Sc", 0.3081, 0.7805, 0.8364], ["Si", 0.5508, 0.4213, 0.3257], ["O", 0.4449, 0.3322, 0.3707], ["Si", 0.1034, 0.4802, 0.8299], ["O", 0.8035, 0.6877, 0.4513], ["H", 0.8083, 0.9426, 0.1782], ["H", 0.5246, 0.1334, 0.2019], ["H", 0.5263, 0.8702, 0.2405], ["H", 0.2054, 0.587, 0.1879], ["H", 0.5162, 0.9303, 0.9008], ["H", 0.3485, 0.219, 0.9209], ["H", 0.565, 0.3004, 0.838], ["H", 0.1821, 0.3699, 0.8771]]}, "structure_after_r2scan": {"lattice_angstrom": [[10.97, 0.0, 0.0], [-5.485, 9.5, 0.0], [0.0, 0.0, 27.445]], "sites_fractional": [["W", 0.1488, 0.6436, 0.0502], ["S", 0.8153, 0.3095, 0.9935], ["S", 0.8161, 0.3102, 0.1081], ["W", 0.3155, 0.9766, 0.0505], ["S", 0.9818, 0.6432, 0.9933], ["S", 0.9826, 0.6428, 0.1079], ["W", 0.1488, 0.1421, 0.0507], ["S", 0.8155, 0.8095, 0.9935], ["S", 0.8149, 0.8089, 0.1079], ["W", 0.316, 0.4772, 0.0507], ["S", 0.9821, 0.1426, 0.9935], ["S", 0.9827, 0.1431, 0.1076], ["W", 0.4817, 0.8094, 0.0502], ["S", 0.1487, 0.4762, 0.9933], ["S", 0.1483, 0.4765, 0.1072], ["W", 0.4828, 0.3097, 0.0508], ["S", 0.1474, 0.9746, 0.9937], ["S", 0.149, 0.9762, 0.1081], ["W", 0.6483, 0.6429, 0.0505], ["S", 0.3157, 0.3104, 0.994], ["S", 0.3157, 0.3099, 0.1077], ["W", 0.8152, 0.9758, 0.0507], ["S", 0.4821, 0.6431, 0.993], ["S", 0.4823, 0.6437, 0.1077], ["W", 0.6495, 0.1433, 0.0511], ["S", 0.3153, 0.8104, 0.9928], ["S", 0.3157, 0.8104, 0.1073], ["W", 0.8157, 0.4764, 0.0507], ["S", 0.4843, 0.1431, 0.9941], ["S", 0.4822, 0.143, 0.1081], ["W", 0.9819, 0.8094, 0.051], ["S", 0.6489, 0.4762, 0.9934], ["S", 0.649, 0.4766, 0.1079], ["W", 0.9818, 0.3095, 0.0506], ["S", 0.6494, 0.977, 0.9935], ["S", 0.6473, 0.975, 0.1076], ["Si", 0.6266, 0.2541, 0.6235], ["Si", 0.2497, 0.9328, 0.5858], ["Si", 0.4962, 0.611, 0.7719], ["O", 0.7467, 0.8721, 0.8305], ["Si", 0.8636, 0.4256, 0.7696], ["O", 0.285, 0.4427, 0.3804], ["Si", 0.2693, 0.3163, 0.8], ["O", 0.4419, 0.5809, 0.7148], ["O", 0.7986, 0.8029, 0.2693], ["N", 0.3643, 0.0908, 0.5618], ["O", 0.4833, 0.7262, 0.3655], ["Sc", 0.7828, 0.003, 0.6642], ["Sc", 0.7246, 0.3166, 0.4852], ["Si", 0.1427, 0.6882, 0.5106], ["O", 0.4779, 0.8645, 0.559], ["O", 0.2367, 0.6171, 0.6858], ["O", 0.7696, 0.0017, 0.3015], ["N", 0.9579, 0.8584, 0.7729], ["O", 0.6328, 0.0199, 0.4035], ["O", 0.2081, 0.8358, 0.5384], ["O", 0.3226, 0.1265, 0.91], ["O", 0.4628, 0.7281, 0.6359], ["O", 0.5482, 0.8132, 0.4747], ["Si", 0.4328, 0.7418, 0.5173], ["Si", 0.3723, 0.5725, 0.3443], ["O", 0.2883, 0.6435, 0.2046], ["Si", 0.4576, 0.2712, 0.5561], ["O", 0.5302, 0.1094, 0.2358], ["O", 0.1728, 0.6001, 0.8708], ["N", 0.4964, 0.8587, 0.8756], ["O", 0.5913, 0.3586, 0.5907], ["O", 0.4313, 0.9938, 0.4659], ["O", 0.1474, 0.3503, 0.8444], ["O", 0.6503, 0.169, 0.5773], ["O", 0.8913, 0.2962, 0.5388], ["Si", 0.473, 0.8719, 0.6184], ["O", 0.2006, 0.7583, 0.2771], ["O", 0.8955, 0.1932, 0.6852], ["Sc", 0.8906, 0.731, 0.3179], ["O", 0.0308, 0.0631, 0.2593], ["Sc", 0.7002, 0.1185, 0.3378], ["O", 0.06, 0.5669, 0.5504], ["Si", 0.1637, 0.6733, 0.3311], ["Si", 0.6082, 0.8905, 0.8291], ["O", 0.3203, 0.4658, 0.6286], ["O", 0.5156, 0.3135, 0.285], ["Sc", 0.397, 0.9533, 0.3932], ["Si", 0.0331, 0.4155, 0.5671], ["Si", 0.7933, 0.8353, 0.7776], ["O", 0.8039, 0.0407, 0.5876], ["Si", 0.8503, 0.84, 0.4223], ["O", 0.2001, 0.5586, 0.7811], ["N", 0.5185, 0.1885, 0.8378], ["O", 0.2437, 0.7664, 0.3768], ["O", 0.0201, 0.4055, 0.625], ["O", 0.9628, 0.7374, 0.6866], ["Si", 0.6672, 0.9651, 0.4549], ["O", 0.7695, 0.3355, 0.6537], ["O", 0.0176, 0.9283, 0.4195], ["O", 0.2849, 0.044, 0.3902], ["Si", 0.3218, 0.4576, 0.5693], ["N", 0.8195, 0.4496, 0.4237], ["O", 0.7888, 0.797, 0.3669], ["O", 0.9444, 0.4112, 0.8182], ["Si", 0.5921, 0.1407, 0.7924], ["O", 0.9908, 0.596, 0.3396], ["O", 0.5005, 0.0791, 0.3267], ["Si", 0.3422, 0.1019, 0.852], ["O", 0.1037, 0.9011, 0.6091], ["O", 0.287, 0.0746, 0.27], ["O", 0.4278, 0.6059, 0.5426], ["Si", 0.9145, 0.3428, 0.6714], ["O", 0.5053, 0.2497, 0.4987], ["O", 0.4665, 0.0371, 0.7562], ["Si", 0.1357, 0.5894, 0.7315], ["O", 0.3649, 0.3444, 0.5527], ["O", 0.0368, 0.6806, 0.4687], ["O", 0.0647, 0.908, 0.3213], ["O", 0.489, 0.7571, 0.7926], ["N", 0.7292, 0.5199, 0.3358], ["O", 0.5875, 0.9867, 0.6538], ["O", 0.1788, 0.9981, 0.6991], ["O", 0.4917, 0.1766, 0.6579], ["O", 0.8037, 0.0026, 0.2085], ["Si", 0.7661, 0.1328, 0.5545], ["O", 0.2003, 0.2039, 0.3284], ["Si", 0.4538, 0.1446, 0.2806], ["O", 0.1631, 0.3976, 0.5497], ["O", 0.2775, 0.9366, 0.842], ["N", 0.4128, 0.4669, 0.8045], ["Si", 0.8649, 0.5877, 0.4629], ["O", 0.7908, 0.4969, 0.5117], ["Si", 0.3749, 0.0731, 0.4992], ["O", 0.8003, 0.943, 0.4453], ["Si", 0.0454, 0.8955, 0.6633], ["O", 0.4952, 0.5459, 0.3135], ["O", 0.4784, 0.804, 0.2657], ["O", 0.3279, 0.8848, 0.628], ["Sc", 0.6397, 0.7856, 0.3206], ["O", 0.6663, 0.0507, 0.8088], ["O", 0.9544, 0.9728, 0.6641], ["N", 0.9735, 0.4511, 0.7207], ["O", 0.1574, 0.2544, 0.7562], ["Sc", 0.3751, 0.016, 0.696], ["O", 0.8628, 0.5735, 0.7707], ["Si", 0.2839, 0.2945, 0.3764], ["Si", 0.8608, 0.9725, 0.2589], ["O", 0.1952, 0.2067, 0.4228], ["Si", 0.8312, 0.4606, 0.3618], ["O", 0.7127, 0.0902, 0.4963], ["O", 0.2225, 0.0455, 0.4826], ["O", 0.263, 0.1783, 0.825], ["O", 0.2804, 0.6851, 0.4914], ["O", 0.8142, 0.3155, 0.3399], ["Si", 0.148, 0.0602, 0.2968], ["Si", 0.3641, 0.5912, 0.6681], ["O", 0.7126, 0.2865, 0.7662], ["Si", 0.974, 0.7285, 0.7472], ["N", 0.2509, 0.5837, 0.3087], ["Si", 0.1763, 0.0502, 0.4275], ["O", 0.6661, 0.6783, 0.7648], ["O", 0.1301, 0.7305, 0.7493], ["Sc", 0.0302, 0.0587, 0.735], ["O", 0.8052, 0.9562, 0.739], ["Si", 0.3033, 0.6961, 0.26], ["Sc", 0.3133, 0.7795, 0.8361], ["Si", 0.5548, 0.4319, 0.3275], ["O", 0.4515, 0.3433, 0.3732], ["Si", 0.1096, 0.4806, 0.8308], ["O", 0.8074, 0.696, 0.4513], ["H", 0.8651, 0.0309, 0.1802], ["H", 0.529, 0.144, 0.2036], ["H", 0.5218, 0.8733, 0.24], ["H", 0.199, 0.5773, 0.1904], ["H", 0.5211, 0.9382, 0.8995], ["H", 0.3091, 0.2053, 0.9161], ["H", 0.5721, 0.2907, 0.8483], ["H", 0.192, 0.3705, 0.8762]]}, "definitions": "The barrier for holes is the channel's valence edge less the insulator's, and that for electrons is the insulator's conduction edge less the channel's. By our own rule, the glass's valence edge passes over one filled level for every 20 anions, which in oxides usually puts it 0.2 to 0.7 eV under the highest, and with nitrogen can put it further. Its conduction edge passes over up to as many empty levels that are spread over fewer than ten atoms.", "run_times": ["r²SCAN and HSE06 on the channel in our DFT code, 2 runs (3 to 12 atoms): 22 to 28 s each on 16 vCPUs (AMD EPYC, Intel Xeon).", "melt, quench and vibrations of the glass with PET-MAD, 6 runs (115 atoms): 2,435 to 3,350 s each on 4 vCPUs (AMD EPYC).", "r²SCAN relaxation of the glass in our DFT code, 6 runs (115 atoms): 192 to 335 s each on 16 vCPUs (AMD EPYC, Intel Xeon).", "levels of the glass in our DFT code, once with HSE06 and twice with dielectric-dependent PBE0, 6 runs (115 atoms): 290 to 438 s each on 16 vCPUs (AMD EPYC, Intel Xeon).", "melt and quench of the film with PET-MAD, 16 runs (138 atoms): 1,640 to 3,839 s each on 4 vCPUs (AMD EPYC).", "relaxation of the sheet on the film with PET-MAD and D3, 16 runs (174 atoms): 450 to 1,031 s each on 4 vCPUs (AMD EPYC).", "r²SCAN+rVV10 relaxation of the stack in our DFT code, 16 runs (174 atoms): 57 to 226 s each on 16 vCPUs (AMD EPYC, Intel Xeon)."]}